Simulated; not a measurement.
{"formula": "Nb6C5", "space_group": "C2/m", "property": "dilute substitutional solute", "of": {"solute": "Si"}, "method": {"name": "r²SCAN supercell, relaxed in a fixed cell and corrected for its strain", "program": "dft", "known_error": "In pure non-magnetic metals, plain r²SCAN missed 22 measured heats of solution by 0.13 eV on average and up to 0.5, 32 changes of volume by 0.6 Å³ and up to 3.8, with transition metals' the worst, and 18 bindings with a vacancy by 0.07 eV and up to 0.2, and all three heats at saturation were 0.3 to 0.7 eV too high; no compound was checked."}, "notes": ["One atom of Si took the place of one of C or Nb in a supercell of 66 atoms that repeats every 9.5 Å, and the atoms were relaxed in the fixed cell. Each of five unlike sites was calculated.", "An element's sites are numbered in the order in which the structure lists them."], "values": {"replaces": "C", "site": ["C", "2a", 0, 0, 0], "heat_of_solution_from_its_element_eV": 1.88, "chemical_potential_of_the_replaced_atom_for_that_heat_from_its_element_eV": -1.19, "heat_of_solution_at_saturation_eV": 3.11, "change_of_volume_Å3_per_solute_atom": 10.0}, "structure": {"cell": {"a": 5.491, "b": 9.49, "c": 5.48, "beta": 109.68}, "sites": [["Nb", "4i", 0.2356, 0, 0.7645], ["Nb", "8j", 0.2405, 0.1766, 0.2465], ["C", "2a", 0, 0, 0], ["C", "4g", 0, 0.3331, 0], ["C", "4h", 0, 0.1647, 0.5]], "relaxed_in": "r²SCAN", "starting_structure": "a measured one from the Crystallography Open Database"}, "ground_state": {"method": "r²SCAN", "program": "dft", "energy_above_hull_meV_per_atom": 0, "magnetic_order": "none"}, "notes_on_the_results": {"notes": ["Its heat of solution on C1 is 1.88 eV, counted from Si (space group Fd-3m). That is for the growth of the host that favours the solute most, with a chemical potential, counted from the element at 0 K, of −1.19 eV for C, in equilibrium with solid Nb₂C from the Materials Project. The heat would be 1.91 eV on C2, 2.14 eV on C3, 2.97 eV on Nb2 and 3.11 eV on Nb1, in the growth that favours each. So those differences needn't be site preferences. The Si prefers the site of C1 to that of Nb2 by 2.08 eV where the host is grown poorest in C, and the site of Nb2 to that of C1 by 0.10 eV where it is poorest in Nb. At saturation the heat on C1 is 3.11 eV, with chemical potentials, counted from the elements at 0 K, of −0.32 eV for Si and −0.28 eV for C, in equilibrium with solid SiC from the Materials Project and solid Nb₁₀Si₆C (structure by analogy). That heat depends on how stable solid Nb₁₀Si₆C really is, for which only a predicted structure was used. The higher the heat at saturation, the less dissolves.", "With the Si on C1, relaxing moves the nearest atoms: 6 Nb by 0.13 to 0.24 Å outwards. The Si stays on the site, and as nearest neighbours has 6 Nb at 2.35 to 2.40 Å. By the cell's stress and the host's bulk modulus, each atom of Si would swell the crystal by 10.0 Å³, or 82% of a mean atom's volume. For the fixed cell's strain, 0.07 eV has been taken off its energy there. For a large misfit, larger cells changed the heats by up to 0.2 eV in our three tests, and may change them by more. This state has no moments, and no run started with one on the solute.", "On C2 the Si would change the volume by +10.5 Å³, and has 6 Nb at 2.35 to 2.41 Å. On C3 it would change the volume by +11.4 Å³, and has 6 Nb at 2.37 Å. On Nb2 it would change the volume by −2.4 Å³, and has 5 C at 1.92 to 2.40 Å. On Nb1 it would change the volume by −3.6 Å³, and has 5 C at 1.91 to 2.26 Å.", "No site between the atoms was calculated. Each cell was relaxed again after the Si had been pushed 0.3 Å off its place, so that no symmetry could hold it. That gained no more than 0.02 eV. A lower form may still have been missed. Zero-point motion and the entropy of vibrations are left out."]}, "run_times": {"this_property": ["Choice of a supercell: 2 s on 16 vCPUs (AMD EPYC).", "r²SCAN single point, 13 runs: from 12 s (11 atoms, 1,080 k-points) to 4.3 min (66 atoms, 180 k-points) on 16 vCPUs (AMD EPYC), summing to 18 min.", "r²SCAN relaxation in a fixed cell, 15 runs (66 atoms, 3×3×3 k-mesh): from 21 s (4 steps) to 98 s (7 steps) on 16 vCPUs (AMD EPYC), summing to 14 min.", "Together these used 8.3 vCPU-hours.", "Its runs, timed or not, include those on the perfect crystal, but not any shared ones behind its elements' energies and its competing phases."]}}